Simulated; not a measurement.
{"formula": "BiSiTe3", "space_group": "R-3", "property": "orbital make-up of the electronic states", "method": {"name": "r²SCAN+rVV10, with Löwdin's projections of the states", "program": "our DFT code", "known_error": "In our tests on 61 crystals, our DFT code and VASP agreed within 0.05 eV on a centre and 1 point on a share nine times in ten, but another choice of orbitals often changes a share by 10 to 60% of itself, and typically moves a centre by 0.1 eV, or by 0.3 for an early metal's d and 0.7 for a metal's p."}, "notes": ["Our DFT code projects the states on free atoms' orbitals, made orthogonal by Löwdin's method, and our own script averages over energy, so counts and shares are approximate.", "A shell's centre is the mean energy of the middle 80% of its filled states, over all its element's atoms, and its marks are the means around their 10% and 90% points. Its count includes its share of the bonds, so a formally empty shell has one too.", "Energies are from the valence-band top, and states are counted down to −17 eV. A shell may have gaps between its marks, so its centre is a mean and needn't be a level. Weight in a distant band can pull a mark far out, and the centre too.", "The shares of the highest filled and the lowest empty state are means over any states that are degenerate with them. Those within 0.3 eV can differ, since a flatter band nearby can outweigh that state.", "The rest of the states lies in shells that aren't named, such as most elements' outer s, or in no orbital, as between the atoms.", "These states are calculated without spin–orbit coupling, which would split Bi 6p and Te 5p, and could mix or swap the make-up of the band edges.", "The remaining notes are on the crystal's structure and ground state.", "The ground state's two gaps alone don't show whether spin–orbit coupling has inverted the bands.", "Without spin–orbit coupling, the gap in r²SCAN+rVV10 of a compound of Pb, Bi or Po can be far wider than the real one, as it is in PbTe and Bi₂Te₃.", "With spin–orbit coupling a gap in r²SCAN+rVV10 is usually too narrow, unless the bands are inverted, so it needn't be nearer the real one than the gap without."], "structure": {"cell": {"a": 7.302, "c": 21.84}, "sites": [["Bi", "6c", 0, 0, 0.1671], ["Si", "6c", 0, 0, 0.4471], ["Te", "18f", 0.002, 0.3272, 0.591]], "relaxed_in": "r²SCAN+rVV10", "starting_structure": "a calculated one from the Open Quantum Materials Database"}, "values": {"filled_shells": {"Bi 6s": {"electrons_per_atom": 2.0, "centre_eV": -10.91, "lower_mark_eV": -13.0, "upper_mark_eV": -4.7}, "Bi 6p": {"electrons_per_atom": 2.6, "centre_eV": null, "lower_mark_eV": null, "upper_mark_eV": -2.0}, "Si 3p": {"electrons_per_atom": 2.6, "centre_eV": null, "lower_mark_eV": null, "upper_mark_eV": -2.2}, "Te 5s": {"electrons_per_atom": 1.8, "centre_eV": -11.03, "lower_mark_eV": -12.6, "upper_mark_eV": -6.3}, "Te 5p": {"electrons_per_atom": 4.3, "centre_eV": -2.53, "lower_mark_eV": -5.4, "upper_mark_eV": -0.8}}, "shares_within_0.3_eV_of_the_valence_band_top_percent": {"Te 5p": 82, "Bi 6s": 7, "Si 3p": 2, "Bi 6p": 2, "Te 5s": 1, "the rest": 6}, "shares_within_0.3_eV_of_the_conduction_band_bottom_percent": {"Bi 6p": 43, "Te 5p": 27, "Te 5s": 12, "Si 3p": 10, "the rest": 9}, "shares_of_the_highest_filled_state_percent": {"Te 5p": 82, "Bi 6s": 7, "Si 3p": 1, "the rest": 11}, "shares_of_the_lowest_empty_state_percent": {"Bi 6p": 47, "Te 5s": 20, "Te 5p": 15, "Si 3p": 8, "the rest": 11}}, "ground_state": {"method": "r²SCAN+rVV10", "program": "our DFT code", "energy_above_hull_meV_per_atom": 0, "magnetic_order": "none"}, "notes_on_the_results": {"notes": ["Part of Bi 6p lies far down, among the s bands, which pull its lower mark down to −8.9 eV, and can pull its centre too, which comes out at −3.65 eV, so neither is given as a value.", "Part of Si 3p lies far down, among the s bands, which pull its lower mark down to −11.4 eV, and can pull its centre too, which comes out at −4.98 eV, so neither is given as a value."]}, "run_times": {"this_property": ["Our DFT code, r²SCAN+rVV10 single point with density of states (10 atoms, 4×4×4 k-mesh, 9×9×9 k-mesh for the density of states): 22 s on 16 vCPUs (AMD EPYC)."]}}